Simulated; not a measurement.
{"formula": "BaPr2ZnS5", "space_group": "I4/mcm", "property": "refractive index and optical absorption", "method": {"name": "r²SCAN by independent particles, moved to HSE06's gap, without excitons, local fields, phonons or spin–orbit coupling", "program": "our DFT code"}, "notes": ["The 4f electrons of Pr are held in the core, so every transition from or to them is missing, and the real crystal can absorb light below these onsets.", "The onsets share the error of HSE06's gap. In our tests on six semiconductors with 4f electrons in the core, HSE06's gap was narrower than the measured one, mostly an edge of absorption, by 0.35 eV on average and by up to 0.6.", "Coordinates of k are in the reciprocal axes of the conventional cell.", "The remaining notes are on the crystal's structure and ground state.", "Pr is calculated as trivalent, with its 4f electrons held in the core, so their moment and levels are left out. Its PAW file is pslibrary's, regenerated with an added f projector that was set by agreement with VASP.", "The gap in r²SCAN is typically 20 to 30% too narrow, by our tests."], "structure": {"cell": {"a": 7.947, "c": 13.659}, "sites": [["Ba", "4a", 0, 0, 0.25], ["Pr", "8h", 0.1621, 0.6621, 0], ["Zn", "4b", 0, 0.5, 0.25], ["S", "4c", 0, 0, 0], ["S", "16l", 0.1488, 0.6488, 0.3646]], "relaxed_in": "r²SCAN", "starting_structure": "a measured one from the Crystallography Open Database"}, "values": {"refractive_index_at_long_wavelengths": 2.49, "electronic_permittivity": 6.2, "refractive_index_at_589_nm": 2.64, "refractive_index_at_589_nm_by_polarisation": {"across c": 2.65, "along c": 2.61}, "birefringence_at_long_wavelengths": 0.028, "birefringence_at_589_nm": 0.041, "abbe_number": null, "onset_of_direct_absorption_at_1_per_μm_eV": 3.12, "onset_above_band_gap_eV": 1.02, "onset_of_direct_absorption_at_10_per_μm_eV": 3.45, "direct_absorption_at_589_nm_per_μm": 0, "efficiency_of_an_ideal_solar_cell_0.5_μm_thick_by_direct_absorption_percent": 5.0}, "ground_state": {"method": "r²SCAN", "program": "our DFT code", "energy_above_hull_meV_per_atom": 5, "magnetic_order_without_4f_moments": "none"}, "notes_on_the_results": {"notes": ["Every transition is moved up by 0.52 eV, which makes the least direct gap 2.10 eV, as in HSE06. That is also its band gap.", "The transition across r²SCAN's least direct gap, at the zone-boundary point k = (0, 0, 1), is forbidden or nearly so: its Kane energy 2|p|²/m is under 0.01 eV. The first transition at that point whose mean Kane energy is 1 eV or more lies 1.19 eV higher.", "Direct absorption that is under 1 per μm, but can still matter in a thick piece, begins at the least direct gap of 2.10 eV.", "The polarisations' onsets lie close together: their spread, from where one reaches 1 per μm to where all do, is 0.07 eV.", "Up to 9 eV, the mean ε₂, smoothed, has peaks of 2.0 at 3.6 eV, 11 at 5.4 eV and 11 at 6.5 eV.", "The mean index rises by 0.1346 from 656 to 486 nm, for an Abbe number of 12.2, which doesn't count, since the crystal absorbs at or near those wavelengths.", "Sunlight (AM1.5G) offers 12.5 mA/cm² above the band gap of 2.10 eV, of which a film 500 nm thick on a mirror, with no reflection at its front, absorbs 3.1. With only the radiative loss of a perfect absorber with that gap, a film's efficiency would be 5.0%."], "on_the_method": {"known_error": "We have no test with 4f electrons held in the core, and in our tests on 54 other crystals with direct gaps over 1.2 eV, it missed the refractive index measured below the gap by 3% on average."}}, "run_times": {"this_property": ["Our DFT code, HSE06 single point with band energies (18 atoms, 3×3×3 k-mesh, bands at 4 k-points): 2.4 min on 16 vCPUs (AMD EPYC).", "Our DFT code, r²SCAN single point with independent-particle optics, 2 runs (18 atoms, 36 k-points): 25 s (1 k-point for the optics, 61 empty bands) and 5.8 min (110 empty bands) on 4 vCPUs (AMD EPYC).", "Together these used 63 vCPU-minutes."]}}